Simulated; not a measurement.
{"formula": "Ra2PbCeO6", "space_group": "R-3", "property": "spin–orbit splittings at the band edges", "method": {"name": "r²SCAN with spin–orbit coupling", "program": "dft", "known_error": "In our tests on 11 semiconductors with no atom heavier than tellurium, r²SCAN's split-off energies were typically 5% under the measured ones (in Carrier and Wei, arXiv:cond-mat/0403409), while its gaps are usually too narrow, and its spin splittings have had only one test against measurement (Sakano et al., arXiv:1205.3005)."}, "notes": ["The bands, and so the gap, were made self-consistent with spin–orbit coupling, with no atom moved.", "The crystal has an inversion, which with time reversal keeps every level twofold, so no band's spins are split.", "Coordinates of k are in the reciprocal axes of the conventional cell.", "The remaining notes are on the crystal's structure and ground state.", "Nearly all the compounds of Ra from which the hull is built are copies of like elements' compounds, so a missing competing phase is likelier than usual.", "The gap in r²SCAN is typically 20 to 30% too narrow, by our tests.", "With spin–orbit coupling a gap in r²SCAN is usually too narrow, so it needn't be nearer the real one than the gap without."], "structure": {"cell": {"a": 6.223, "c": 15.201}, "sites": [["Ra", "6c", 0, 0, 0.2499], ["Pb", "3a", 0, 0, 0], ["Ce", "3b", 0, 0, 0.5], ["O", "18f", 0.0035, 0.4769, 0.7492]], "relaxed_in": "r²SCAN", "starting_structure": "a guess, made by putting other elements into another crystal's structure, with its cell estimated from like compounds, by learned potentials and a fit to DFT's volumes"}, "values": {"r²SCAN_gap_without_the_coupling_eV": 2.5, "r²SCAN_gap_with_the_coupling_eV": 2.33, "valence_top_at": "zone-boundary point k = (0, 0, 1.5)", "conduction_bottom_at": "zone-boundary point k = (0, 0, 1.5)", "valence_spin_splitting_meV": 0, "valence_spin_splitting_coefficient_α_eV_Å": 0, "conduction_spin_splitting_meV": 0, "conduction_spin_splitting_coefficient_α_eV_Å": 0}, "ground_state": {"method": "r²SCAN", "program": "dft", "energy_above_hull_meV_per_atom": 0, "magnetic_order": "none"}, "notes_on_the_results": {"notes": ["Without the coupling, neither edge is a threefold level that lies clear of the other bands, so no split-off energy is given."]}, "run_times": {"this_property": ["r²SCAN+SOC single point with band energies (10 atoms, 4×4×4 k-mesh, with a search for the band edges over many further k-points): 1.8 min on 16 vCPUs (Intel Xeon)."]}}